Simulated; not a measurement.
{"formula": "KBaIrH6", "space_group": "F-43m", "property": "Mössbauer parameters", "of": {"nucleus": "193Ir"}, "method": {"name": "r²SCAN", "program": "dft", "known_error": "In our tests its isomer shifts missed 7 measured ones by 0.12 mm/s on average, of a range of 2.5, but none was in an alloy."}, "notes": ["The parameters are for atoms at rest. They are calculated with harder PAW data than usual. Velocities are for the γ ray of 73 keV.", "The isomer shift is against Ir metal, from the density at the nucleus by a straight line that is fitted to the measured shifts of 7 sites. So few sites make the known error itself unsure, and five of them are complex ions, which we calculated in salts of our own choice.", "The line was fitted to shifts from −2.26 to +0.26 mm/s, so one outside that range may be further off.", "The values leave out spin–orbit coupling.", "The remaining notes are on the crystal's structure and ground state.", "The gap in r²SCAN is typically 20 to 30% too narrow, by our tests.", "With spin–orbit coupling a gap in r²SCAN is usually too narrow, so it needn't be nearer the real one than the gap without."], "structure": {"cell": {"a": 8.016}, "sites": [["K", "4a", 0, 0, 0], ["Ba", "4b", 0.5, 0.5, 0.5], ["Ir", "4c", 0.25, 0.25, 0.25], ["H", "24g", 0.0408, 0.25, 0.25]], "relaxed_in": "r²SCAN", "starting_structure": "a calculated one, made by putting other elements into a structure from the Materials Project or the Crystallography Open Database and relaxing it with the learned potential PET-OMat"}, "values": {"sites": {"Ir": {"isomer_shift_mm_per_s": 0.35, "quadrupole_splitting_mm_per_s": 0}}}, "ground_state": {"method": "r²SCAN", "program": "dft", "energy_above_hull_meV_per_atom": 0, "magnetic_order": "none"}, "notes_on_the_results": {"notes": ["By Löwdin's projections, Ir's d orbitals hold 8.05 electrons. These counts move charge from anions to cations, so they compare only between sites with like neighbours, and to about 0.03 electron."]}, "run_times": {"this_property": ["r²SCAN single point with electric field gradients (9 atoms, 7×7×7 k-mesh, 800 eV cutoff): 21 s on 4 vCPUs (Intel Xeon).", "r²SCAN single point (9 atoms, 7×7×7 k-mesh): 8 s on 4 vCPUs (Intel Xeon).", "Together these used 1.9 vCPU-minutes."]}}